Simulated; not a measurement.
{"formula": "SmCu3Mn4O12", "space_group": "Im-3", "property": "optical response and colour of a metal", "method": {"name": "r²SCAN+U (U = 3 eV on Cu and 1.7 eV on Mn)", "program": "our DFT code", "known_error": "In our tests on 21 metals, its reflectance near 633 nm missed the measured one by 4 percentage points in the median, but by 19 to 28 in copper, TiN and AuAl₂, and in an earlier test by 38 in VN."}, "notes": ["The spectrum is that of independent particles, without local fields or spin–orbit coupling. The free electrons' damping isn't calculated, but taken as 0.1 eV. The transitions between bands are smeared by 0.1 eV, and their lifetimes, which would smooth peaks and dips, are left out.", "A reflectance is a flat surface's at normal incidence, and the colour is that of its mirror reflection in daylight. They and ε are means over polarisations. The film is free-standing and has that mean ε, and the sunlight is AM1.5G. The sphere is far smaller than the wavelength, and a value for a range is a mean over photon energy. The dip is the lowest clear local minimum from 390 to 750 nm, and its place is only rough.", "These are the figures of the magnetic order that is given, and can change much with that order. The plasma energy and colour can be far off if the moments are false. The 4f electrons of Sm are held in the core, so every transition from or to them is missing.", "The lowest plasmon is taken as the first energy at which ε₁ rises through zero with an ε₂ under 2, or under 5 if that zero is sharp.", "The remaining notes are on the crystal's structure and ground state.", "Sm is calculated as trivalent, with its 4f electrons held in the core, so their moment and levels are left out. Its PAW file is pslibrary's, regenerated with an added f projector that was set by agreement with VASP.", "r²SCAN+U can choose the wrong magnetic order, or give one to a crystal that really has none."], "caution": "The crystal's structure or ground state is in some doubt; see the notes after the results.", "structure": {"cell": {"a": 7.281}, "sites": [["Sm", "2a", 0, 0, 0], ["Cu", "6b", 0, 0.5, 0.5], ["Mn", "8c", 0.25, 0.25, 0.25], ["O", "24g", 0, 0.1796, 0.2989]], "relaxed_in": "r²SCAN+U (U = 3 eV on Cu and 1.7 eV on Mn)", "starting_structure": "a calculated one from the Materials Project"}, "values": {"unscreened_plasma_energy_of_free_electrons_eV": 2.06, "lowest_plasmon_eV": null, "interband_onset_eV": null, "reflectance_percent": {"450 nm": 28, "550 nm": 22, "633 nm": 22, "650 nm": 23}, "permittivity_at_633_nm": {"ε1": 6.0, "ε2": 3.8}, "dip_in_reflectance": {"wavelength_nm": 580, "reflectance_percent": 21}, "interband_ε2": {"0.5 eV": 4.6, "0.75 eV": 2.1, "1 eV": 1.5, "1.25 eV": 1.4, "1.5 eV": 2.1, "2 eV": 3.5, "3 eV": 6.1, "5 eV": 6.2}, "colour_CIELAB": {"L*": 54, "a*": 3, "b*": -9, "C*": 9}, "sunlight_absorbed_by_an_opaque_piece_percent": 75, "daylight_through_a_10_nm_film_percent": 69, "absorption_of_a_small_sphere_in_water_um2_per_um3": {"400 to 700 nm": 7.6, "700 to 1350 nm": 3.7}, "mean_interband_ε2_from_800_to_2500_nm": 2.0}, "ground_state": {"method": "r²SCAN+U", "program": "our DFT code", "energy_above_hull_meV_per_atom": 0, "magnetic_order_without_4f_moments": "ferrimagnetic"}, "notes_on_the_results": {"notes": ["The mean ε₁ first rises through zero at 0.82 eV, but with an ε₂ of 2.5 that is too damped to count as a plasmon. With such a loss a zero counts only if its width is under a fifth of its energy, and this one's width is 0.23 eV, which depends on the assumed damping. The mean ε has no plasmon up to 24 eV.", "Up to 8 eV, the mean ε₂ of the transitions between bands has local peaks of 4.3 at 1.8 eV and 7.9 at 4.3 eV. It is already over 1 at 0.3 eV, the lowest energy that is looked at, so no onset is given.", "Between 0.5 and 5 eV, a small sphere of it in water absorbs with its most prominent peak at 0.72 eV, where its cross-section for each volume is 21 μm² per μm³ and ε is −2.6 + 3.4i. By 5 eV that cross-section has risen further, to 58. The sphere's plasmon needs ε₁ near −3.5 and a small ε₂.", "The remaining notes are on the crystal's structure and ground state.", "The ground state's Fermi level lies about 0.6 eV above a gap of about 0.3 eV, with 1 electron between them for every 20 atoms.", "The crystal comes out as a metal with its U, which suits insulators: a U favours moments, and an order of charges or orbitals that would open a gap can be missed."]}, "run_times": {"this_property": ["Our DFT code, r²SCAN+U single point with independent-particle optics (20 atoms, 8×8×8 k-mesh, 92 empty bands, k·p interpolation between the k-points, spin-polarised): 17 min on 16 vCPUs (AMD EPYC)."]}}